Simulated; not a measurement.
{"subject": "A step of wet etching: the Si–N bond of Si(NH₂)₃–NH₂, attacked in water by water, with no further water molecules", "context": "The cluster is a free molecule that stands for one site of silicon nitride, with no lattice to hold it. The etchant is met in rinses and every aqueous bath. Clusters and etchants are crossed systematically, so this needn't be a workable etch, and one step's rate isn't a film's etch rate.", "cluster_smiles": "N[Si:1](N)(N)[NH2:2]", "etchant_smiles": "[OH2:3]", "numbered_atoms": "1 is the centre, 2 leaves it, and 3 or an atom like it attacks. Protons on N, O, S and halogens are free to move, so the names are of the starting forms.", "total_charge": 0, "method": {"search": "A learned potential (OrbMol-v2), with a correction for the solvent that we fitted to DFT, searched at random for the complexes, intermediates and saddles, with protons passing directly or by way of the other molecules. It kept only paths on which the named etchant breaks the named bond, though a water may bind the centre too, and which leave the cluster's other bonds whole. So an attack by another of the molecules, on another bond or on a capping group may be faster. Most of that search ran on a quicker network that we taught to copy the potential, which then refined the lowest. All structures are closed shells, so no path by way of radicals, or of the solid's own electrons and holes, was searched.", "structures_and_vibrations": "B3LYP-D4 in PySCF, in a C-PCM continuum of water with SMD's radii (but at least 2 Å for metals), then converged the lowest candidates, followed each saddle downhill to both its ends by relaxations in short steps, and gave the vibrations, by differences of its forces. Its basis is def2-SVP on H to F, and def2-TZVP on heavier atoms without the main groups' f functions, with diffuse functions on N, chalcogens and halogens. Every structure, vibration and energy here is from DFT or beyond. ", "energies": "Final energies are single points by PySCF, in the def2-TZVPD basis with density fitting, in SMD's continuum of water at 25 °C, with SMD18's radii for Br and I and at least 2 Å for each metal. Elements past Kr have def2's scalar-relativistic core potentials, and there is no other relativity, no spin–orbit coupling and no counterpoise correction. The second continuum is C-PCM, with 1.2 times the van der Waals radii (1.32 Å for H, and at least 2.4 Å for metals) and no surface tensions. The values in a vacuum are on the same structures. There most ions with two or more negative charges don't bind their last electrons, which only the basis holds in. CCSD(T) is a composite estimate of its basis limit in a vacuum, with ωB97M-V's solvation energy added: Hartree–Fock in quadruple zeta, MP2's correlation extrapolated from triple and quadruple zeta (both by PySCF), and Psi4's DLPNO-CCSD(T) less its local MP2 in triple zeta, with its normal cut-offs, but for a tight one on pairs and looser ones on triples. The bases are jun-cc-pV(n+d)Z for H, B to F and Al to Cl, cc-pwCVnZ for the d block, and aug-cc-pwCVnZ less its highest diffuse shell for the heavier p block, with core potentials from Cu on. The d block's outer cores and the heavier p block's d shells are correlated, and other cores are frozen. On 14 small reactions of ours, the local approximation was 0.014 eV (0.6% of their mean size) from canonical CCSD(T) on average, and at most 0.04 eV (3%), and bound every complex a little too weakly.", "charges_and_bond_orders": "Charges, Wiberg's bond orders (both in intrinsic atomic orbitals) and frontier levels are ωB97M-V's in SMD. Atoms are numbered by their lines in that point's own structure, and angles are in degrees.", "free_energies": "A free energy adds to each method's energy the zero-point and thermal terms of a rigid rotor and harmonic oscillator, with Grimme's free-rotor entropy for soft modes, at 1 mol/L. Each state is the lowest arrangement that was found for it, with no symmetry number or entropy of conformers, so values are for one bond. Changes of conformer and of hydrogen bonds, the moves of protons away from an intermediate's centre or within the reactants' and products' complexes, and a metal's uptake of water are all taken to be fast.", "barriers_and_rates": "The barrier is the largest rise in free energy along the path, from the separate reactants, their complex, or any intermediate that is reached before that rise's top. B3LYP-D4, with estimated thermal terms, judges which minima off the path are so reached. But where such a minimum seemed deep enough to raise the barrier, and its way in lay within about 30 kJ/mol of that top, ωB97M-V at 25 °C settles it for all methods. Every method's barrier is along the path that is lowest by ωB97M-V, which needn't be its own lowest. Rates are Eyring's, with no tunnelling or recrossing. The continuum is that of pure water at 25 °C at every temperature, which is a rough stand-in for a hot or concentrated bath, and its own entropy is counted in the energy. Bringing molecules together costs a gas's entropy here, so a barrier from the separate reactants probably grows too fast with temperature, by roughly 15 kJ/mol in 100 K, and these rates give no reliable activation energy."}, "known_errors": "These calculations missed their check against measurements, in every method. On 31 measured rates of molecules in water, ωB97M-V's barriers are 13 kJ/mol (17%) off on average, which is over a hundredfold in rate. It orders 49 of 53 clearly different pairs of molecules' rates rightly, but its differences are about as far off as the measured ones are large. Against 19 etch rates of Si, Ge and their compounds, each taken as one site's barrier, it's 27 kJ/mol (30%) off, and orders only 16 of 21 clear pairs rightly, so it doesn't predict selectivities. Its 22 activation energies are 30 kJ/mol (51%) too low on average. No molecule tested an oxidation, fluoride's attack on Si, or any bond of Si or Ge but Si–O, and nothing tested HfO₂, ZrO₂, a low-k film or any III–V compound but AlN. For Si–N bonds, ωB97M-V's barriers are 38 kJ/mol (40%) too low on average against six etch rates of silicon nitride, and they wrongly make it faster than silica in dilute HF. In our own tests, three new searches in place of the one, with an earlier and less thorough way of following them up, moved 102 barriers by 4 kJ/mol (6%) on average, 13 of them by over 10, and by at most 26. Converging and vibrating the structures again in a triple-zeta basis on every atom moved 21 smaller cases' barriers by 1.2 kJ/mol (1.4%) on average, and by at most 4. The forces leave out the grid's response. Adding it, on a finer grid, moved 34 structures' free energies by 0.3 kJ/mol on average (0.4% of a typical barrier), and by at most 3.", "separate_reactants": {"about": "The zero of every level is the cluster alone at 1 mol/L, and the etchant together with its waters at 55.3 mol/L, each in the continuum.", "cluster": {"centre": "Si2", "centre's_charge": 1.73, "centre's_neighbours": [{"atoms": "Si2–N5", "group": "NH₂, which leaves", "length_ang": 1.724, "bond_order": 0.8, "charge": -1.06, "hydrogen_bonds_accepted": 0}, {"atoms": "Si2–N1", "group": "NH₂", "length_ang": 1.724, "bond_order": 0.8, "charge": -1.06, "hydrogen_bonds_accepted": 0, "angle_from_the_leaving_atom": 103}, {"atoms": "Si2–N3", "group": "NH₂", "length_ang": 1.724, "bond_order": 0.8, "charge": -1.06, "hydrogen_bonds_accepted": 0, "angle_from_the_leaving_atom": 103}, {"atoms": "Si2–N4", "group": "NH₂", "length_ang": 1.724, "bond_order": 0.8, "charge": -1.06, "hydrogen_bonds_accepted": 0, "angle_from_the_leaving_atom": 123}], "highest_filled_eV": -9.204, "lowest_empty_eV": 0.841}, "etchant_with_its_waters": {"molecules": "H₂O", "highest_filled_eV": -11.678}}, "mechanism": "associative: the centre takes a new group, and the bond breaks afterwards", "lowest_path_found": [{"point": "the reactants' complex", "molecules": "SiH₈N₄ + H₂O", "free_energy_at_25_C_kJ_per_mol": {"ωB97M-V": 5.2, "PBE0-D3(BJ)": 0.3, "r²SCAN-D4": 0.7, "LC-ωPBE-D3(BJ)": 4.2, "CCSD(T)": 6.6, "ωB97M-V in C-PCM": 7.7}, "energy_without_thermal_terms_by_ωB97M-V_kJ_per_mol": -21.7, "centre": "Si2", "centre's_charge": 1.74, "centre's_neighbours": [{"atoms": "Si2–N5", "group": "NH₂, which leaves", "length_ang": 1.743, "bond_order": 0.74, "charge": -1.02, "hydrogen_bonds_accepted": 1}, {"atoms": "Si2–N1", "group": "NH₂", "length_ang": 1.721, "bond_order": 0.8, "charge": -1.06, "hydrogen_bonds_accepted": 0, "angle_from_the_leaving_atom": 102}, {"atoms": "Si2–N3", "group": "NH₂", "length_ang": 1.72, "bond_order": 0.8, "charge": -1.06, "hydrogen_bonds_accepted": 0, "angle_from_the_leaving_atom": 103}, {"atoms": "Si2–N4", "group": "NH₂", "length_ang": 1.716, "bond_order": 0.82, "charge": -1.05, "hydrogen_bonds_accepted": 0, "angle_from_the_leaving_atom": 122}]}, {"point": "saddle 1", "what": "Between the two ends of its descents, Si2–O6 forms and H16 moves from O6 to N5.", "unstable_mode_per_cm": "212i", "that_mode_mostly_changes": ["Si2–O6", "O6–H16"], "free_energy_at_25_C_kJ_per_mol": {"ωB97M-V": 97.3, "PBE0-D3(BJ)": 97.4, "r²SCAN-D4": 93.2, "LC-ωPBE-D3(BJ)": 99.3, "CCSD(T)": 103.4, "ωB97M-V in C-PCM": 108.3}, "energy_without_thermal_terms_by_ωB97M-V_kJ_per_mol": 63.9, "centre": "Si2", "centre's_charge": 1.74, "centre's_neighbours": [{"atoms": "Si2–N5", "group": "NH₃, which leaves", "length_ang": 1.864, "bond_order": 0.5, "charge": -0.8, "hydrogen_bonds_accepted": 0}, {"atoms": "Si2–N1", "group": "NH₂", "length_ang": 1.734, "bond_order": 0.78, "charge": -1.06, "hydrogen_bonds_accepted": 0, "angle_from_the_leaving_atom": 104}, {"atoms": "Si2–N3", "group": "NH₂", "length_ang": 1.706, "bond_order": 0.84, "charge": -1.04, "hydrogen_bonds_accepted": 0, "angle_from_the_leaving_atom": 108}, {"atoms": "Si2–N4", "group": "NH₂", "length_ang": 1.704, "bond_order": 0.85, "charge": -1.04, "hydrogen_bonds_accepted": 0, "angle_from_the_leaving_atom": 107}, {"atoms": "Si2–O6", "group": "OH", "length_ang": 2.479, "bond_order": 0.19, "charge": -1.12, "hydrogen_bonds_accepted": 0, "angle_from_the_leaving_atom": 71}], "other_changing_bonds": [{"atoms": "O6–H16", "length_ang": 1.828, "bond_order": 0.08}]}, {"point": "intermediate 1", "what": "an adduct", "molecules": "SiH₁₀N₄O", "free_energy_at_25_C_kJ_per_mol": {"ωB97M-V": -0.2, "PBE0-D3(BJ)": 2.0, "r²SCAN-D4": -3.5, "LC-ωPBE-D3(BJ)": 1.6, "CCSD(T)": 1.3, "ωB97M-V in C-PCM": 2.4}, "energy_without_thermal_terms_by_ωB97M-V_kJ_per_mol": -41.4, "note": "It's the same molecule as intermediate 2, but for its conformer and any protons away from the centre, with a like group named as the one that leaves. So no saddle need be crossed between them.", "centre": "Si2", "centre's_charge": 1.72, "centre's_neighbours": [{"atoms": "Si2–N5", "group": "NH₃, which leaves", "length_ang": 2.127, "bond_order": 0.33, "charge": -0.77, "hydrogen_bonds_accepted": 0}, {"atoms": "Si2–N1", "group": "NH₂", "length_ang": 1.749, "bond_order": 0.76, "charge": -1.06, "hydrogen_bonds_accepted": 0, "angle_from_the_leaving_atom": 85}, {"atoms": "Si2–N3", "group": "NH₂", "length_ang": 1.749, "bond_order": 0.76, "charge": -1.06, "hydrogen_bonds_accepted": 0, "angle_from_the_leaving_atom": 85}, {"atoms": "Si2–N4", "group": "NH₂", "length_ang": 1.747, "bond_order": 0.75, "charge": -1.06, "hydrogen_bonds_accepted": 0, "angle_from_the_leaving_atom": 86}, {"atoms": "Si2–O6", "group": "OH", "length_ang": 1.745, "bond_order": 0.59, "charge": -0.97, "hydrogen_bonds_accepted": 0, "angle_from_the_leaving_atom": 178}]}, {"point": "saddle 2", "what": "Between the two ends of its descents, Si2–N5 breaks.", "unstable_mode_per_cm": "94i", "that_mode_mostly_changes": ["Si2–N5"], "free_energy_at_25_C_kJ_per_mol": {"ωB97M-V": 0.7, "PBE0-D3(BJ)": 5.2, "r²SCAN-D4": -0.5, "LC-ωPBE-D3(BJ)": 6.4, "CCSD(T)": 4.1, "ωB97M-V in C-PCM": 0.2}, "energy_without_thermal_terms_by_ωB97M-V_kJ_per_mol": -29.5, "centre": "Si2", "centre's_charge": 1.77, "centre's_neighbours": [{"atoms": "Si2–N5", "group": "NH₃, which leaves", "length_ang": 2.688, "bond_order": 0.13, "charge": -0.83, "hydrogen_bonds_accepted": 0}, {"atoms": "Si2–N1", "group": "NH₂", "length_ang": 1.733, "bond_order": 0.77, "charge": -1.06, "hydrogen_bonds_accepted": 0, "angle_from_the_leaving_atom": 78}, {"atoms": "Si2–N3", "group": "NH₂", "length_ang": 1.736, "bond_order": 0.77, "charge": -1.06, "hydrogen_bonds_accepted": 0, "angle_from_the_leaving_atom": 79}, {"atoms": "Si2–N4", "group": "NH₂", "length_ang": 1.73, "bond_order": 0.78, "charge": -1.06, "hydrogen_bonds_accepted": 0, "angle_from_the_leaving_atom": 80}, {"atoms": "Si2–O6", "group": "OH", "length_ang": 1.691, "bond_order": 0.67, "charge": -0.94, "hydrogen_bonds_accepted": 0, "angle_from_the_leaving_atom": 177}]}, {"point": "the products' complex", "molecules": "SiH₇N₃O + NH₃", "free_energy_at_25_C_kJ_per_mol": {"ωB97M-V": -39.6, "PBE0-D3(BJ)": -42.2, "r²SCAN-D4": -47.2, "LC-ωPBE-D3(BJ)": -37.6, "CCSD(T)": -37.8, "ωB97M-V in C-PCM": -41.9}, "energy_without_thermal_terms_by_ωB97M-V_kJ_per_mol": -68.6, "centre": "Si2", "centre's_charge": 1.78, "centre's_neighbours": [{"atoms": "Si2–N5", "group": "NH₃, which leaves", "length_ang": 3.781, "bond_order": 0, "charge": -0.83, "hydrogen_bonds_accepted": 1}, {"atoms": "Si2–N1", "group": "NH₂", "length_ang": 1.714, "bond_order": 0.81, "charge": -1.06, "hydrogen_bonds_accepted": 0}, {"atoms": "Si2–N3", "group": "NH₂", "length_ang": 1.722, "bond_order": 0.79, "charge": -1.06, "hydrogen_bonds_accepted": 0}, {"atoms": "Si2–N4", "group": "NH₂", "length_ang": 1.725, "bond_order": 0.78, "charge": -1.07, "hydrogen_bonds_accepted": 0}, {"atoms": "Si2–O6", "group": "OH", "length_ang": 1.65, "bond_order": 0.75, "charge": -0.97, "hydrogen_bonds_accepted": 0}]}], "barrier": {"at_25_C_kJ_per_mol": {"ωB97M-V": 97.3, "PBE0-D3(BJ)": 97.4, "r²SCAN-D4": 93.2, "LC-ωPBE-D3(BJ)": 99.3, "CCSD(T)": 103.4, "ωB97M-V in C-PCM": 108.3}, "range_over_the_methods_kJ_per_mol": 15.1, "that_range_as_percent_of_ωB97M-V's_barrier": 16, "by_ωB97M-V_it_runs": "from the separate reactants to saddle 1", "its_parts_by_ωB97M-V_kJ_per_mol": {"energy_in_a_vacuum": 104.6, "the_continuum": -40.7, "zero_point_energy": 10.1, "thermal_enthalpy": -2.1, "minus_T_times_entropy": 25.5}, "the_same_rise_by_the_structures'_B3LYP-D4_kJ_per_mol": 101.0}, "rates": [{"celsius": 25, "barrier_by_ωB97M-V_kJ_per_mol": 97.3, "log10_of_the_rate_per_second_in_pure_water": {"ωB97M-V": -4.2, "PBE0-D3(BJ)": -4.3, "r²SCAN-D4": -3.5, "LC-ωPBE-D3(BJ)": -4.6, "CCSD(T)": -5.3, "ωB97M-V in C-PCM": -6.2}}, {"celsius": 80, "barrier_by_ωB97M-V_kJ_per_mol": 102.1, "log10_of_the_rate_per_second_in_pure_water": {"ωB97M-V": -2.2, "PBE0-D3(BJ)": -2.3, "r²SCAN-D4": -1.6, "LC-ωPBE-D3(BJ)": -2.5, "CCSD(T)": -3.1, "ωB97M-V in C-PCM": -3.9}}, {"celsius": 160, "barrier_by_ωB97M-V_kJ_per_mol": 109.0, "log10_of_the_rate_per_second_in_pure_water": {"ωB97M-V": -0.2, "PBE0-D3(BJ)": -0.2, "r²SCAN-D4": 0.3, "LC-ωPBE-D3(BJ)": -0.4, "CCSD(T)": -0.9, "ωB97M-V in C-PCM": -1.5}}], "another_path": {"mechanism": "associative: the centre takes a new group, and the bond breaks afterwards", "points": ["the reactants' complex", {"point": "saddle 3", "what": "Between the two ends of its descents, Si2–O6 forms and H15 moves from O6 to N1.", "unstable_mode_per_cm": "209i", "that_mode_mostly_changes": ["Si2–O6", "O6–H15"], "free_energy_at_25_C_kJ_per_mol": {"ωB97M-V": 97.6, "PBE0-D3(BJ)": 97.7, "r²SCAN-D4": 93.5, "LC-ωPBE-D3(BJ)": 99.6, "CCSD(T)": 103.7, "ωB97M-V in C-PCM": 108.7}, "energy_without_thermal_terms_by_ωB97M-V_kJ_per_mol": 63.9, "centre": "Si2", "centre's_charge": 1.74, "centre's_neighbours": [{"atoms": "Si2–N5", "group": "NH₂, which leaves", "length_ang": 1.734, "bond_order": 0.79, "charge": -1.06, "hydrogen_bonds_accepted": 0}, {"atoms": "Si2–N1", "group": "NH₃", "length_ang": 1.863, "bond_order": 0.5, "charge": -0.8, "hydrogen_bonds_accepted": 0, "angle_from_the_leaving_atom": 104}, {"atoms": "Si2–N3", "group": "NH₂", "length_ang": 1.706, "bond_order": 0.84, "charge": -1.04, "hydrogen_bonds_accepted": 0, "angle_from_the_leaving_atom": 101}, {"atoms": "Si2–N4", "group": "NH₂", "length_ang": 1.704, "bond_order": 0.85, "charge": -1.04, "hydrogen_bonds_accepted": 0, "angle_from_the_leaving_atom": 102}, {"atoms": "Si2–O6", "group": "OH", "length_ang": 2.481, "bond_order": 0.18, "charge": -1.13, "hydrogen_bonds_accepted": 0, "angle_from_the_leaving_atom": 175}], "other_changing_bonds": [{"atoms": "O6–H15", "length_ang": 1.828, "bond_order": 0.08}]}, {"point": "intermediate 2", "what": "an adduct", "molecules": "SiH₁₀N₄O", "free_energy_at_25_C_kJ_per_mol": {"ωB97M-V": 0.1, "PBE0-D3(BJ)": 2.2, "r²SCAN-D4": -3.2, "LC-ωPBE-D3(BJ)": 1.9, "CCSD(T)": 1.5, "ωB97M-V in C-PCM": 2.8}, "energy_without_thermal_terms_by_ωB97M-V_kJ_per_mol": -41.4, "note": "It's the same molecule as intermediate 1, but for its conformer and any protons away from the centre, with a like group named as the one that leaves. So no saddle need be crossed between them.", "centre": "Si2", "centre's_charge": 1.72, "centre's_neighbours": [{"atoms": "Si2–N5", "group": "NH₂, which leaves", "length_ang": 1.749, "bond_order": 0.76, "charge": -1.06, "hydrogen_bonds_accepted": 0}, {"atoms": "Si2–N1", "group": "NH₂", "length_ang": 1.747, "bond_order": 0.75, "charge": -1.06, "hydrogen_bonds_accepted": 0, "angle_from_the_leaving_atom": 122}, {"atoms": "Si2–N3", "group": "NH₂", "length_ang": 1.748, "bond_order": 0.76, "charge": -1.06, "hydrogen_bonds_accepted": 0, "angle_from_the_leaving_atom": 117}, {"atoms": "Si2–N4", "group": "NH₃", "length_ang": 2.127, "bond_order": 0.33, "charge": -0.77, "hydrogen_bonds_accepted": 0, "angle_from_the_leaving_atom": 85}, {"atoms": "Si2–O6", "group": "OH", "length_ang": 1.745, "bond_order": 0.59, "charge": -0.97, "hydrogen_bonds_accepted": 0, "angle_from_the_leaving_atom": 96}]}, "intermediate 1", "saddle 2", "the products' complex"], "barrier_at_25_C_kJ_per_mol": {"ωB97M-V": 97.6, "PBE0-D3(BJ)": 97.7, "r²SCAN-D4": 93.5, "LC-ωPBE-D3(BJ)": 99.6, "CCSD(T)": 103.7, "ωB97M-V in C-PCM": 108.7}}, "net_reaction": {"about": "That bond's reaction with the neutral reagent, between separate molecules in the continuum with no explicit water, each at 1 mol/L but for water, which is pure. Against eight measured equilibria, ωB97M-V's net reactions are 28 kJ/mol (109%) too favourable for the four in which HF replaces a borate's OH, and 6 (47%) off on average for the rest.", "smiles": "N[Si](N)(N)N + O >> N + N[Si](N)(N)O", "free_energy_at_25_C_kJ_per_mol": {"ωB97M-V": -51.2, "PBE0-D3(BJ)": -48.8, "r²SCAN-D4": -53.6, "LC-ωPBE-D3(BJ)": -48.7, "CCSD(T)": -50.5, "ωB97M-V in C-PCM": -54.9}, "energy_without_thermal_terms_by_ωB97M-V_kJ_per_mol": -41.9}, "starts_in_the_search": 14587, "series": ["Si–NH₂, with NH₂ or OH on the centre, in which what changes is the number of OH groups on the centre", "Si–NH₂, with NH₂ or F on the centre, in which what changes is the number of F groups on the centre", "Si–NH₂, with NH₂ or NHSiH₃ on the centre, in which what changes is the number of NHSiH₃ groups on the centre", "Si(NH₂)₃ bound to N, in which what changes is the group that leaves", "Si(NH₂)₃–NH₂ with each etchant"], "structures_ang": {"the separate cluster": ["N -1.198 -1.166 0.421", "Si 0.000 -0.001 -0.001", "N 0.064 1.573 0.702", "N -0.334 0.322 -1.661", "N 1.466 -0.730 0.536", "H -1.166 -1.616 1.333", "H -2.162 -1.032 0.125", "H -0.646 2.262 0.464", "H 0.356 1.682 1.670", "H -0.529 -0.448 -2.296", "H 0.169 1.063 -2.143", "H 2.333 -0.197 0.517", "H 1.647 -1.711 0.332"], "the reactants' complex": ["N 0.939 -1.371 -0.387", "Si 0.591 0.251 0.070", "N 0.030 1.440 -1.040", "N 2.097 0.866 0.615", "N -0.774 0.056 1.136", "O -2.923 -0.963 -0.390", "H 1.757 -1.571 -0.959", "H 0.178 -2.006 -0.619", "H -0.915 1.379 -1.414", "H 0.665 1.821 -1.738", "H 2.201 1.853 0.838", "H 2.707 0.296 1.197", "H -0.667 -0.625 1.889", "H -1.168 0.912 1.529", "H -2.157 -0.621 0.149", "H -2.561 -1.719 -0.874"], "saddle 1": ["N -1.938 0.041 0.459", "Si -0.261 0.215 0.053", "N -0.353 0.510 -1.624", "N 0.305 1.179 1.339", "N 0.440 -1.495 0.294", "O 2.174 0.274 -0.408", "H -2.199 -0.129 1.428", "H -2.548 -0.492 -0.158", "H -1.221 0.867 -2.015", "H 0.456 0.768 -2.178", "H -0.348 1.761 1.858", "H 1.249 1.550 1.327", "H 0.351 -1.849 1.252", "H 0.040 -2.195 -0.339", "H 2.407 0.333 -1.345", "H 1.444 -1.336 0.059"], "intermediate 1": ["N -0.873 0.639 -1.371", "Si -0.263 0.282 0.229", "N -0.941 -1.118 1.028", "N 1.211 0.997 0.835", "N 1.004 -1.118 -0.753", "O -1.262 1.445 1.061", "H -1.329 1.538 -1.507", "H -0.385 0.363 -2.218", "H -0.481 -2.024 1.032", "H -1.415 -0.966 1.915", "H 1.149 1.939 1.214", "H 2.098 0.875 0.355", "H 0.469 -1.828 -1.261", "H 1.626 -0.678 -1.437", "H 1.604 -1.620 -0.093", "H -2.209 1.275 0.970"], "saddle 2": ["N -0.819 -1.048 1.094", "Si -0.382 0.478 0.398", "N -0.780 0.759 -1.269", "N 1.120 1.118 0.968", "N 1.343 -1.191 -0.811", "O -1.407 1.559 1.198", "H -1.722 -1.084 1.566", "H -0.662 -1.907 0.576", "H -0.555 0.054 -1.966", "H -1.703 1.148 -1.458", "H 1.138 2.128 1.104", "H 1.985 0.823 0.525", "H 0.886 -1.935 -1.344", "H 1.964 -0.709 -1.464", "H 1.945 -1.657 -0.128", "H -2.351 1.465 1.011"], "the products' complex": ["N 0.703 1.400 -1.405", "Si 0.054 0.933 0.111", "N 0.320 2.291 1.136", "N -1.534 0.378 -0.269", "N 0.305 -2.840 0.081", "O 0.762 -0.296 0.955", "H 1.594 1.888 -1.461", "H 0.539 0.838 -2.236", "H 0.201 2.183 2.141", "H -0.014 3.207 0.840", "H -2.158 0.979 -0.805", "H -2.062 -0.131 0.437", "H -0.580 -3.211 0.434", "H 1.031 -3.508 0.353", "H 0.247 -2.874 -0.940", "H 0.592 -1.237 0.629"], "saddle 3": ["N 1.380 -0.527 0.578", "Si -0.281 -0.114 -0.160", "N -0.027 1.029 -1.401", "N -1.423 -0.175 1.103", "N -0.697 -1.525 -1.077", "O 0.455 1.774 1.272", "H 2.118 -0.657 -0.121", "H 1.369 -1.354 1.184", "H 0.136 2.011 -1.213", "H -0.456 0.873 -2.311", "H -2.292 -0.687 0.973", "H -1.505 0.596 1.756", "H -0.176 -1.744 -1.924", "H -0.933 -2.385 -0.586", "H 1.570 0.332 1.138", "H 0.763 2.553 0.788"], "intermediate 2": ["N 0.730 0.956 1.308", "Si -0.189 -0.188 0.359", "N 0.545 -1.697 -0.130", "N 0.815 0.639 -1.324", "N -1.660 0.271 -0.467", "O -0.980 -0.842 1.771", "H 0.407 1.138 2.255", "H 1.097 1.810 0.898", "H 1.317 -1.743 -0.789", "H 0.650 -2.418 0.579", "H 1.832 0.565 -1.237", "H 0.604 1.631 -1.461", "H 0.559 0.163 -2.193", "H -1.672 0.930 -1.241", "H -1.556 -1.593 1.575", "H -2.500 0.379 0.096"]}, "run_times": ["search by a learned potential (OrbMol-v2) plus a model of solvation, 3 runs (12 to 16 atoms): 99 to 815 s each on 16 vCPUs (AMD EPYC).", "convergence of saddles, with the descents to their ends, by B3LYP-D4 in C-PCM water, in PySCF, 3 runs (16 atoms): 253 to 298 s each on 4 vCPUs (AMD EPYC, Intel Xeon).", "relaxation of the lowest candidates by B3LYP-D4 in C-PCM water, in PySCF, 8 runs (3 to 16 atoms): 17 to 223 s each on 4 vCPUs (AMD EPYC, Intel Xeon).", "vibrations by B3LYP-D4 in C-PCM water, in PySCF, 7 runs (16 atoms): 95 to 144 s each on 16 vCPUs (AMD EPYC, Intel Xeon).", "vibrations by B3LYP-D4 in C-PCM water, in PySCF, 4 runs (3 to 13 atoms): 7 to 191 s each on 4 vCPUs (AMD EPYC).", "search by a learned potential (OrbMol-v2) plus a model of solvation, 2 runs (3 to 4 atoms): 10 to 14 s each on 4 vCPUs (AMD EPYC).", "def2-TZVPD single points in PySCF, in four functionals in SMD water, and in ωB97M-V also in C-PCM and a vacuum, 11 runs (3 to 16 atoms): 14 to 259 s each on 4 vCPUs (AMD EPYC, Intel Xeon)."]}